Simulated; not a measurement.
{"formula": "MgPtZn4", "space_group": "P6/mmm", "property": "electric field gradients and quadrupole couplings", "method": {"name": "r²SCAN", "program": "dft", "known_error": "These runs use's own PAW data, which differ from the ground state's."}, "notes": ["The gradients are for atoms at rest. Vzz is the tensor's principal value of largest size. A coupling is the size of eQVzz/h, for the isotope's tabulated quadrupole moment Q (Stone, IAEA, INDC(NDS)-0833, 2021).", "Spin–orbit coupling is left out, which can move the gradients at and beside Pt. In our tests it moved some heavy elements' by next to nothing, and Bi's in Bi₂Se₃ by over half.", "We haven't compared a gradient at Pt with measurement, so the known error doesn't cover it."], "caution": "Some of these results are doubtful; see the notes after them.", "structure": {"cell": {"a": 4.335, "c": 5.398}, "sites": [["Mg", "1a", 0, 0, 0], ["Pt", "1b", 0, 0, 0.5], ["Zn", "4h", "1/3", "2/3", 0.2618]], "relaxed_in": "r²SCAN", "starting_structure": "a calculated one from the Alexandria database"}, "values": {"sites": {"Mg": {"Vzz_1e21_V_per_m2": -2.02, "asymmetry": 0.03, "isotope": "25Mg", "quadrupole_coupling_size_MHz": 9.71, "highest_NQR_line_MHz": 2.91}, "Pt": {"Vzz_1e21_V_per_m2": 5.44, "asymmetry": 0.1, "Vzz_axis": "along c (towards a neighbouring Mg)"}, "Zn": {"Vzz_1e21_V_per_m2": 2.8, "asymmetry": 0.07, "isotope": "67Zn", "quadrupole_coupling_size_MHz": 8.25, "highest_NQR_line_MHz": 2.47}}}, "ground_state": {"method": "r²SCAN", "program": "dft", "energy_above_hull_meV_per_atom": 71, "magnetic_order": "none"}, "notes_on_the_results": {"notes": ["At Pt, a coarser mesh of k-points changes the gradient by 6%.", "By Löwdin's projections in the DFT code, Pt's d orbitals hold 9.38 electrons, and dxy + dx²−y² − (dxz + dyz)/2 − dz² is +0.02, with z along the axis of Vzz. These counts move charge from anions to cations, so they compare only between sites with like neighbours, and to about 0.03 electron. A positive imbalance makes Vzz more positive, but uneven p orbitals, which aren't counted, often outweigh it.", "The gradient at Pt is what is left of large parts that cancel.", "At Mg and Zn, a coarser mesh of k-points may change the gradient by up to a quarter, or by 0.04 × 10²¹ V/m² where it is small.", "The remaining notes are on the crystal's structure and ground state.", "The crystal's relaxation began in space group C2/m with 6 atoms in the primitive cell, and ended within 0.03 Å of the higher symmetry of space group P6/mmm."]}, "run_times": {"this_property": ["r²SCAN single point with electric field gradients (6 atoms, 4,860 k-points): 55 s on 4 vCPUs (Intel Xeon).", "r²SCAN single point with electric field gradients on a coarser k-mesh as a check (6 atoms, 2,160 k-points): 28 s on 4 vCPUs (Intel Xeon).", "r²SCAN single point (6 atoms, 960 k-points): 34 s on 4 vCPUs (Intel Xeon).", "Together these used 7.8 vCPU-minutes."]}}